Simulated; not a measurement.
{"formula": "Li4RaBi2", "space_group": "R-3m", "property": "effective masses", "method": {"name": "r²SCAN+rVV10 without spin–orbit coupling or phonons, as the bare bands' conductivity masses, averaged over each edge's carriers at 300 K", "program": "The DFT code and BoltzTraP2 26.3.1", "known_error": "In our tests on two lead chalcogenides, of whose gaps spin–orbit coupling takes much, masses without it were about four times the measured ones or more."}, "notes": ["A carrier's mass is the harmonic mean over directions.", "The distance to the next band is the least at one k-point, among the states within 0.1 eV of the edge.", "Spin–orbit coupling splits a degenerate valence top, and can make the holes' density-of-states mass lighter.", "Coordinates of k are in the reciprocal axes of the conventional cell.", "The remaining notes are on the crystal's structure and ground state.", "Nearly all the compounds of Ra from which the hull is built are copies of like elements' compounds, so a missing competing phase is likelier than usual.", "The ground state's two gaps alone don't show whether spin–orbit coupling has inverted the bands.", "Without spin–orbit coupling, the gap in r²SCAN+rVV10 of a compound of Pb, Bi or Po can be far wider than the real one, as it is in PbTe and Bi₂Te₃.", "With spin–orbit coupling a gap in r²SCAN+rVV10 is usually too narrow, unless the bands are inverted, so it needn't be nearer the real one than the gap without."], "caution": "Some of these results are doubtful; see the notes after them.", "structure": {"cell": {"a": 4.884, "c": 27.253}, "sites": [["Li", "6c", 0, 0, 0.1377], ["Li", "6c", 0, 0, 0.4362], ["Ra", "3a", 0, 0, 0], ["Bi", "6c", 0, 0, 0.2433]], "relaxed_in": "r²SCAN+rVV10", "starting_structure": "a guess, made by putting other elements into another crystal's structure, with its cell estimated from like compounds, by learned potentials and a fit to DFT's volumes"}, "values": {"electron_mass_mₑ": 0.36, "electron_masses_by_direction_mₑ": {"in the ab plane": 0.44, "along c": 0.26}, "electron_density_of_states_mass_mₑ": 0.94, "effective_density_of_conduction_states_at_300_K_per_cm3": 2.3e+19, "conduction_bottom_at": "zone-boundary point k = (0, 0.5, 1)", "distance_to_the_next_conduction_band_eV": 0.9, "hole_mass_mₑ": 0.47, "hole_masses_by_direction_mₑ": {"in the ab plane": 0.36, "along c": 1.2}, "hole_density_of_states_mass_mₑ": 1.0, "effective_density_of_valence_states_at_300_K_per_cm3": 2.5e+19, "valence_top_at": "Γ", "distance_to_the_next_valence_band_eV": 0.0}, "ground_state": {"method": "r²SCAN+rVV10", "program": "dft", "energy_above_hull_meV_per_atom": 0, "magnetic_order": "none"}, "notes_on_the_results": {"notes": ["Spin–orbit coupling, which is left out, takes much of HSE06's gap, so the real masses may be far from these, and even several times lighter.", "Two bands meet at the valence top, to within 5 meV.", "Spin–orbit coupling may invert these bands, which would make these masses false."]}, "run_times": {"this_property": ["r²SCAN+rVV10 single point with band energies (7 atoms, 196 k-points, bands at 42 k-points): 18 s on 4 vCPUs (Intel Xeon).", "r²SCAN+rVV10 single point with band energies, 5 runs (7 atoms, 196 k-points): from 13 s (bands at 186 k-points) to 20 s (bands at 251 k-points) on 16 vCPUs (Intel Xeon), summing to 82 s.", "BoltzTraP2, band interpolation and Boltzmann transport (7 atoms, 5 bands, 702 irreducible k-points): 29 s on 4 vCPUs (Intel Xeon).", "Together these used 25 vCPU-minutes."]}}